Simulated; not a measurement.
{"formula": "Zr3RhPtAuZn3", "space_group": "P-6", "property": "plasma frequency and Fermi velocity", "method": {"name": "r²SCAN", "program": "The DFT code and BoltzTraP2 26.3.1", "known_error": "In our tests on 28 metals, its plasma frequencies missed the measured ones by 13% in the median and were mostly too high, most of all in the magnets Fe and FeSn, at 1.7 and 2.6 times the measured."}, "notes": ["BoltzTraP2 interpolated the bands from 406 irreducible k-points. The sums over the Fermi surface are at 300 K, without spin–orbit coupling. The plasma frequency is Drude's, unscreened. All electrons are taken to have one mean free path λ, which isn't calculated. Correlations that make electrons heavier are left out."], "values": {"plasma_frequency_eV": 3.22, "rms_fermi_velocity_1e5_m_per_s": 3.82, "resistivity_times_mean_free_path_1e-16_ohm_m2": 19.4, "lowest_plasma_frequency_eV": 2.43, "highest_plasma_frequency_eV": 4.39, "resistivity_times_mean_free_path_along_best_axis_1e-16_ohm_m2": 11.1, "resistivity_times_mean_free_path_along_worst_axis_1e-16_ohm_m2": 30.9}, "structure": {"cell": {"a": 7.27, "c": 3.421}, "sites": [["Zr", "3j", 0.0671, 0.3262, 0], ["Rh", "1b", 0, 0, 0.5], ["Pt", "1d", "1/3", "2/3", 0.5], ["Au", "1e", "2/3", "1/3", 0], ["Zn", "3k", 0.3931, 0.3328, 0.5]], "relaxed_in": "r²SCAN", "starting_structure": "a calculated one from the Open Quantum Materials Database"}, "ground_state": {"method": "r²SCAN", "program": "dft", "energy_above_hull_meV_per_atom": 4, "magnetic_order": "none"}, "notes_on_the_results": {"notes": ["The plasma frequency is 2.43 eV in the ab plane and 4.39 along c, with a root mean square of 3.22. On their own k-mesh, these sums have 0.47 states per eV and atom at the Fermi level.", "The resistivity times λ is 30.9 × 10⁻¹⁶ Ω m² in the ab plane and 11.1 along c, with a harmonic mean of 19.4."]}, "run_times": {"this_property": ["r²SCAN single point with band energies (9 atoms, 432 k-points, bands at 72 k-points): 32 s on 4 vCPUs (AMD EPYC).", "r²SCAN single point with band energies, 4 runs (9 atoms, 432 k-points): from 16 s (bands at 150 k-points) to 21 s (bands at 320 k-points) on 16 vCPUs (AMD EPYC), summing to 73 s.", "BoltzTraP2, band interpolation and Boltzmann transport, 3 runs (9 atoms, 6 bands): from 4 s (72 irreducible k-points) to 8 s (406 irreducible k-points) on 4 vCPUs (AMD EPYC), summing to 16 s.", "Together these used 23 vCPU-minutes."]}}